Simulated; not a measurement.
{"formula": "C17H11NO4", "space_group": "P-1", "property": "orbital make-up of the electronic states", "method": {"name": "r²SCAN+rVV10, with Löwdin's projections of the states", "program": "our DFT code", "known_error": "In our tests on 61 crystals, our DFT code and VASP agreed within 0.05 eV on a centre and 1 point on a share nine times in ten, but another choice of orbitals often changes a share by 10 to 60% of itself, and typically moves a centre by 0.1 eV, or by 0.3 for an early metal's d and 0.7 for a metal's p."}, "notes": ["Our DFT code projects the states on free atoms' orbitals, made orthogonal by Löwdin's method, and our own script averages over energy, so counts and shares are approximate.", "A shell's centre is the mean energy of the middle 80% of its filled states, over all its element's atoms, and its marks are the means around their 10% and 90% points. Its count includes its share of the bonds, so a formally empty shell has one too.", "Energies are from the valence-band top, and states are counted down to −12 eV. A shell may have gaps between its marks, so its centre is a mean and needn't be a level. Weight in a distant band can pull a mark far out, and the centre too.", "The shares of the highest filled and the lowest empty state are means over any states that are degenerate with them. Those within 0.3 eV can differ, since a flatter band nearby can outweigh that state.", "The rest of the states lies in shells that aren't named, such as most elements' outer s, or in no orbital, as between the atoms.", "The remaining notes are on the crystal's structure and ground state.", "In a crystal of molecules, the gap in r²SCAN+rVV10 was typically 35 to 45% narrower than by G₀W₀ in our tests."], "caution": "Some of these results are doubtful; see the notes after them.", "values": {"filled_shells": {"C 2p": {"electrons_per_atom": 2.7, "centre_eV": -4.55, "lower_mark_eV": -9.1, "upper_mark_eV": -0.7}, "H 1s": {"electrons_per_atom": 0.7, "centre_eV": -5.12, "lower_mark_eV": -9.2, "upper_mark_eV": -2.4}, "O 2p": {"electrons_per_atom": 4.5, "centre_eV": -3.07, "lower_mark_eV": -6.8, "upper_mark_eV": -0.4}, "N 2p": {"electrons_per_atom": 3.5, "centre_eV": -5.18, "lower_mark_eV": -10.7, "upper_mark_eV": -0.3}}, "shares_within_0.3_eV_of_the_valence_band_top_percent": {"C 2p": 53, "O 2p": 34, "N 2p": 9, "H 1s": 2, "the rest": 2}, "shares_within_0.3_eV_of_the_conduction_band_bottom_percent": {"C 2p": 71, "O 2p": 27, "the rest": 2}, "shares_of_the_highest_filled_state_percent": {"C 2p": 74, "O 2p": 15, "N 2p": 6, "H 1s": 4, "the rest": 1}, "shares_of_the_lowest_empty_state_percent": {"C 2p": 71, "O 2p": 26, "the rest": 3}}, "structure": {"cell": {"a": 6.819, "b": 8.424, "c": 11.877, "alpha": 96.03, "beta": 105.81, "gamma": 108.39}, "sites": [["C", "2i", 0.0373, 0.1965, 0.4608], ["C", "2i", 0.029, 0.7371, 0.4422], ["C", "2i", 0.0828, 0.557, 0.2544], ["C", "2i", 0.1008, 0.5157, 0.7124], ["C", "2i", 0.1267, 0.4227, 0.6174], ["C", "2i", 0.176, 0.1628, 0.8731], ["C", "2i", 0.1765, 0.0027, 0.8939], ["C", "2i", 0.212, 0.8109, 0.4094], ["C", "2i", 0.239, 0.719, 0.314], ["C", "2i", 0.2557, 0.3044, 0.967], ["C", "2i", 0.2602, 0.9906, 0.011], ["C", "2i", 0.283, 0.8417, 0.062], ["C", "2i", 0.3012, 0.4607, 0.5602], ["C", "2i", 0.341, 0.1321, 0.105], ["C", "2i", 0.3401, 0.2904, 0.0851], ["C", "2i", 0.4176, 0.077, 0.2182], ["C", "2i", 0.4283, 0.7973, 0.2701], ["H", "2i", 0.1018, 0.488, 0.178], ["H", "2i", 0.1116, 0.1753, 0.7818], ["H", "2i", 0.1127, 0.8938, 0.8198], ["H", "2i", 0.2194, 0.6404, 0.7605], ["H", "2i", 0.2511, 0.4268, 0.949], ["H", "2i", 0.3168, 0.5725, 0.5197], ["H", "2i", 0.3276, 0.9377, 0.4553], ["H", "2i", 0.4035, 0.4001, 0.1586], ["H", "2i", 0.4631, 0.4787, 0.6206], ["H", "2i", 0.4665, 0.6984, 0.223], ["H", "2i", 0.4252, 0.1211, 0.6569], ["O", "2i", 0.0547, 0.933, 0.6158], ["O", "2i", 0.234, 0.3114, 0.4667], ["O", "2i", 0.2342, 0.6951, 0.0114], ["O", "2i", 0.5005, 0.1605, 0.3198], ["N", "2i", 0.3777, 0.9028, 0.1854]], "relaxed_in": "r²SCAN+rVV10", "starting_structure": "a measured one from the Crystallography Open Database"}, "ground_state": {"method": "r²SCAN+rVV10", "program": "our DFT code", "energy_above_hull_meV_per_atom": 210, "magnetic_order": "none"}, "notes_on_the_results": {"notes": ["What a shell has below the lowest energy that is counted, as in the 2s bands of N, O and F, is left out, so its count can be short. That limit may run through a band here, so the marks and centres of N 2p may depend on it."]}, "run_times": {"this_property": ["Our DFT code, r²SCAN+rVV10 single point with density of states (66 atoms, 48 k-points, 315-point k-mesh for the density of states): 4.6 min on 16 vCPUs (Intel Xeon)."]}}